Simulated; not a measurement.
{"formula": "Zr4InGaC2", "space_group": "P-6m2", "property": "orbital make-up of the electronic states", "method": {"name": "r²SCAN, with Löwdin's projections of the states", "program": "our DFT code", "known_error": "In our tests on 61 crystals, our DFT code and VASP agreed within 0.05 eV on a centre and 1 point on a share nine times in ten, but another choice of orbitals often changes a share by 10 to 60% of itself, and typically moves a centre by 0.1 eV, or by 0.3 for an early metal's d and 0.7 for a metal's p."}, "notes": ["Our DFT code projects the states on free atoms' orbitals, made orthogonal by Löwdin's method, and our own script averages over energy, so counts and shares are approximate.", "A shell's centre is the mean energy of the middle 80% of its filled states, over all its element's atoms, and its marks are the means around their 10% and 90% points. Its count includes its share of the bonds, so a formally empty shell has one too.", "Energies are from the Fermi level, and states are counted down to −17 eV. A shell may have gaps between its marks, so its centre is a mean and needn't be a level. Weight in a distant band can pull a mark far out, and the centre too.", "Densities of states are of both spins, and are converged to about 5%, except beside narrow peaks and in dips. Those at the Fermi level are averaged over about 0.1 eV, so beside a steep edge they take in its tail.", "The rest of the states lies in shells that aren't named, such as most elements' outer s, or in no orbital, as between the atoms. Most metals' empty p shells aren't projected on, so their neighbours' counts and shares take in part of that weight.", "These states are calculated without spin–orbit coupling, which would split In 5p."], "values": {"filled_shells": {"Zr 4d": {"electrons_per_atom": 2.9, "centre_eV": -2.34, "lower_mark_eV": null, "upper_mark_eV": -0.5}, "In 5s": {"electrons_per_atom": 1.2, "centre_eV": -5.14, "lower_mark_eV": -7.6, "upper_mark_eV": -2.1}, "In 5p": {"electrons_per_atom": 2.2, "centre_eV": -2.16, "lower_mark_eV": null, "upper_mark_eV": -0.6}, "Ga 4s": {"electrons_per_atom": 1.3, "centre_eV": -5.62, "lower_mark_eV": -7.5, "upper_mark_eV": -2.8}, "Ga 4p": {"electrons_per_atom": 2.2, "centre_eV": -1.73, "lower_mark_eV": null, "upper_mark_eV": -0.5}, "C 2p": {"electrons_per_atom": 3.3, "centre_eV": -3.12, "lower_mark_eV": -4.2, "upper_mark_eV": -2.1}}, "states_at_the_fermi_level_per_eV_per_atom": 0.28, "mean_states_per_eV_per_atom_in_ranges_from_the_fermi_level": {"−1.5 to 0 eV": 0.69, "−0.3 to 0 eV": 0.37, "0 to 0.3 eV": 0.26, "0 to 1.5 eV": 0.35}, "shares_at_the_fermi_level_percent": {"Zr 4d": 78, "Ga 4p": 7, "In 5p": 6, "C 2p": 3, "In 5s": 1, "Ga 4s": 1, "the rest": 4}, "states_at_the_fermi_level_per_eV_per_atom_of_its_element": {"Zr 4d": 0.44, "In 5s": 0.032, "In 5p": 0.14, "Ga 4s": 0.025, "Ga 4p": 0.15, "C 2p": 0.035}}, "structure": {"cell": {"a": 3.348, "c": 14.592}, "sites": [["Zr", "2g", 0, 0, 0.3442], ["Zr", "2h", "1/3", "2/3", 0.1726], ["In", "1a", 0, 0, 0], ["Ga", "1d", "1/3", "2/3", 0.5], ["C", "2i", "2/3", "1/3", 0.2576]], "relaxed_in": "r²SCAN", "starting_structure": "a calculated one from the Open Quantum Materials Database"}, "ground_state": {"method": "r²SCAN", "program": "our DFT code", "energy_above_hull_meV_per_atom": 38, "magnetic_order": "none"}, "notes_on_the_results": {"notes": ["Part of Zr 4d lies far down, among the s bands, which pull its lower mark down to −7.0 eV, so that isn't given as a value.", "Part of In 5p lies far down, among the s bands, which pull its lower mark down to −6.2 eV, so that isn't given as a value.", "Part of Ga 4p lies far down, among the s bands, which pull its lower mark down to −5.7 eV, so that isn't given as a value.", "Within 1.5 eV of the Fermi level the density of states, per eV and atom and averaged over about 0.1 eV, is highest (1.17) at −1.05 eV. It stays above half of that from −1.53 to −0.53 eV, which reaches beyond those 1.5 eV. Within 1.5 eV of the Fermi level it is lowest (0.25) at +0.30 eV."]}, "run_times": {"this_property": ["Our DFT code, r²SCAN single point with density of states (8 atoms, 432 k-points, 2,645-point k-mesh for the density of states): 53 s on 4 vCPUs (AMD EPYC)."]}}